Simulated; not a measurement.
{"formula": "C10H7ClN4", "space_group": "P-1", "property": "electric field gradients and quadrupole couplings", "method": {"name": "r²SCAN+rVV10", "program": "dft", "known_error": "In our tests on 74 crystals, 83 quadrupole couplings of various elements lay typically 10% from the measured ones, and within 25% four times in five, though small ones can be far off."}, "notes": ["The gradients are for atoms at rest. Vzz is the tensor's principal value of largest size. A coupling is the size of eQVzz/h, for the isotope's tabulated quadrupole moment Q (Stone, IAEA, INDC(NDS)-0833, 2021). A site's number counts its element's sites in the structure's order.", "Our tests had no ²H, and no ¹⁴N in a molecule. Where water or a CH₃, NH₃ or NH₄ group turns, a measured coupling is an average, and can be far smaller.", "The remaining notes are on the crystal's structure and ground state.", "In a crystal of molecules, the gap in r²SCAN+rVV10 was typically 35 to 45% narrower than by G₀W₀ in our tests."], "values": {"sites": {"C1": {"Vzz_1e21_V_per_m2": 3.29, "asymmetry": 0.53}, "C2": {"Vzz_1e21_V_per_m2": 3.16, "asymmetry": 0.05}, "C3": {"Vzz_1e21_V_per_m2": 3.12, "asymmetry": 0.22}, "C4": {"Vzz_1e21_V_per_m2": 2.39, "asymmetry": 0.3}, "C5": {"Vzz_1e21_V_per_m2": 3.66, "asymmetry": 0.05}, "C6": {"Vzz_1e21_V_per_m2": 2.5, "asymmetry": 0.52}, "C7": {"Vzz_1e21_V_per_m2": 4.82, "asymmetry": 0.44}, "C8": {"Vzz_1e21_V_per_m2": 3.06, "asymmetry": 0.25}, "C9": {"Vzz_1e21_V_per_m2": -2.31, "asymmetry": 0.25}, "C10": {"Vzz_1e21_V_per_m2": -1.82, "asymmetry": 0.63}, "H1": {"Vzz_1e21_V_per_m2": 2.73, "asymmetry": 0.05, "isotope": "2H", "quadrupole_coupling_size_MHz": 0.189, "highest_NQR_line_MHz": 0.144}, "H2": {"Vzz_1e21_V_per_m2": 2.89, "asymmetry": 0.06, "isotope": "2H", "quadrupole_coupling_size_MHz": 0.2, "highest_NQR_line_MHz": 0.152}, "H3": {"Vzz_1e21_V_per_m2": 2.68, "asymmetry": 0.08, "isotope": "2H", "quadrupole_coupling_size_MHz": 0.185, "highest_NQR_line_MHz": 0.142}, "H4": {"Vzz_1e21_V_per_m2": 2.81, "asymmetry": 0.06, "isotope": "2H", "quadrupole_coupling_size_MHz": 0.194, "highest_NQR_line_MHz": 0.149}, "H5": {"Vzz_1e21_V_per_m2": 2.89, "asymmetry": 0.04, "isotope": "2H", "quadrupole_coupling_size_MHz": 0.2, "highest_NQR_line_MHz": 0.152}, "H6": {"Vzz_1e21_V_per_m2": 2.5, "asymmetry": 0.06, "isotope": "2H", "quadrupole_coupling_size_MHz": 0.173, "highest_NQR_line_MHz": 0.132}, "H7": {"Vzz_1e21_V_per_m2": 2.89, "asymmetry": 0.04, "isotope": "2H", "quadrupole_coupling_size_MHz": 0.2, "highest_NQR_line_MHz": 0.152}, "N1": {"Vzz_1e21_V_per_m2": -10.3, "asymmetry": 0.61, "isotope": "14N", "quadrupole_coupling_size_MHz": 5.07, "highest_NQR_line_MHz": 4.58}, "N2": {"Vzz_1e21_V_per_m2": -5.48, "asymmetry": 0.79, "isotope": "14N", "quadrupole_coupling_size_MHz": 2.71, "highest_NQR_line_MHz": 2.57}, "N3": {"Vzz_1e21_V_per_m2": -8.46, "asymmetry": 0.64, "isotope": "14N", "quadrupole_coupling_size_MHz": 4.18, "highest_NQR_line_MHz": 3.81}, "N4": {"Vzz_1e21_V_per_m2": -9.17, "asymmetry": 0.34, "isotope": "14N", "quadrupole_coupling_size_MHz": 4.53, "highest_NQR_line_MHz": 3.79}, "Cl": {"Vzz_1e21_V_per_m2": 35.5, "asymmetry": 0.01, "Vzz_axis": "towards a neighbouring C", "isotope": "35Cl", "quadrupole_coupling_size_MHz": 70.1, "highest_NQR_line_MHz": 35.1}}}, "structure": {"cell": {"a": 4.012, "b": 10.998, "c": 11.194, "alpha": 113.42, "beta": 91.97, "gamma": 100.33}, "sites": [["C", "2i", 0.0183, 0.1226, 0.1676], ["C", "2i", 0.0256, 0.8243, 0.4833], ["C", "2i", 0.0331, 0.1187, 0.387], ["C", "2i", 0.0498, 0.8235, 0.6984], ["C", "2i", 0.1663, 0.7086, 0.4367], ["C", "2i", 0.1943, 0.7071, 0.6503], ["C", "2i", 0.2254, 0.675, 0.0723], ["C", "2i", 0.2508, 0.6501, 0.519], ["C", "2i", 0.2736, 0.6564, 0.7446], ["C", "2i", 0.2837, 0.6487, 0.9365], ["H", "2i", -0.0351, 0.6853, 0.0901], ["H", "2i", 0.0459, 0.1334, 0.5836], ["H", "2i", 0.1282, 0.033, 0.1299], ["H", "2i", 0.1521, 0.0318, 0.3503], ["H", "2i", 0.2117, 0.6636, 0.335], ["H", "2i", 0.2959, 0.5959, 0.0972], ["H", "2i", 0.3619, 0.5615, 0.4807], ["N", "2i", 0.0403, 0.8279, 0.9172], ["N", "2i", 0.1855, 0.7181, 0.8689], ["N", "2i", 0.4227, 0.5563, 0.7378], ["N", "2i", 0.4277, 0.5522, 0.8585], ["Cl", "2i", 0.4921, 0.8348, 0.1876]], "relaxed_in": "r²SCAN+rVV10", "starting_structure": "a measured one from the Crystallography Open Database"}, "ground_state": {"method": "r²SCAN+rVV10", "program": "dft", "energy_above_hull_meV_per_atom": 320, "magnetic_order": "none"}, "notes_on_the_results": {"notes": ["By Löwdin's projections, Cl's p orbital along the axis of Vzz holds 1.29 electrons, and the two across it 1.96 each on average. These counts move charge from anions to cations, so they compare only between sites with like neighbours, and to about 0.03 electron. In our tests such counts followed large changes of a gradient, but not always those of about 10%.", "The remaining notes are on the crystal's structure and ground state.", "Its volume ends 6% smaller than in the measured structure from which it began. The calculation leaves out thermal and zero-point expansion."]}, "run_times": {"this_property": ["r²SCAN+rVV10 single point with electric field gradients (44 atoms, 108 k-points): 18 s on 16 vCPUs (AMD EPYC).", "r²SCAN+rVV10 single point (44 atoms, 108 k-points): 29 s on 16 vCPUs (AMD EPYC).", "Together these used 13 vCPU-minutes."]}}